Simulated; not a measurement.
{"formula": "HgV2Te4", "space_group": "C2/m", "property": "altermagnetism and spin splitting", "method": {"name": "r²SCAN+rVV10", "program": "dft", "known_error": "Its classing of a given order agreed with a second analysis for all 137 antiferromagnets in our tests, so it is as sure as the calculated order and structure."}, "notes": ["These values belong to the calculated collinear order, which may well not be the real one, and another order would have others.", "The values leave out spin–orbit coupling.", "The remaining notes are on the crystal's structure and ground state.", "r²SCAN+rVV10 can give a metal moments that are too large, or that the real one lacks, and can choose the wrong order."], "values": {"is_altermagnet": false, "largest_spin_moment_within_a_sphere_μB": 1.95}, "structure": {"cell": {"a": 14.97, "b": 3.824, "c": 6.604, "beta": 88.37}, "sites": [["Hg", "2a", 0, 0, 0], ["V", "4i", 0.2559, 0, 0.2922], ["Te", "4i", 0.1296, 0, 0.5846], ["Te", "4i", 0.3452, 0, 0.9204]], "relaxed_in": "r²SCAN+rVV10", "starting_structure": "a calculated one from the Alexandria database"}, "ground_state": {"method": "r²SCAN+rVV10", "program": "dft", "energy_above_hull_meV_per_atom": 91, "magnetic_order": "antiferromagnetic"}, "notes_on_the_results": {"notes": ["In the calculated order, spins are parallel out to 7.65 Å, and opposed in all of the V–V pairs at 7.73 Å and in all at 7.88 Å. The real crystal's pattern can be another.", "It isn't an altermagnet, since a translation takes one spin's atoms to the other's, which makes the two spins' bands the same at every k-point. None of the orders that were searched is one."]}}